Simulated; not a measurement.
{"material": "amorphous SiO₂/largely crystalline HfO₂ with an oxide layer of 50% Nb and 50% Y", "family": "dipole layers between amorphous silica and largely crystalline hafnia", "design": {"dopant": "Nb", "codopant": "Y", "share": 50}, "added_cations_1e14_per_cm2": {"Nb": 3.63, "Y": 3.63}, "method": "Learned potentials made this structure. NEP89 quenched the two films, and PET-MAD relaxed them, and then, with every mass set to 25 u, melted the middle of the stack at 5000 K, held it at 3200 K for 4.5 ps, cooled it to 1400 K in 9 ps and then to 100 K, and relaxed it. r²SCAN at 500 eV (PAW, Γ point, dipole correction) then relaxed it for up to 12 steps, towards 0.12 eV/Å. Atoms tagged 0 stayed where the potentials put them, and those tagged 2 moved as one body. The undoped stacks' and crystalline oxides' values were calculated beforehand in the DFT code, with the same PAW files. A threshold shift is the vacuum step of a blank, which is the same stack with a layer of HfO₂, less this stack's.", "check_against_measurements": "This method missed its check: for six elements, differences between mean shifts were 0.32 V off, where 0.25 was allowed and predicting no change gives 0.44. That supports a large change's direction, and not its size. The other quantities are unchecked. No measured shift was compared for Nb. Measured with Y alone, in other stacks: −0.14 V for 0.1 nm of its oxide, and −0.22 V for 0.7 nm (Zheng et al., IEEE Transactions on Electron Devices, 2022).", "limits": "There is no silicon channel, gate metal or fixed charge, and the layer was put at the interface by hand. The potentials have no explicit long-range electrostatics. PET-MAD's energies favour large dipoles more than r²SCAN's do, so it probably exaggerates differences between layers. The slab's free faces can set its gap. The melt's height is fixed by an assumed volume for each oxide, which the added thickness mostly repeats.", "note": "This is one small glass. Its step scatters from glass to glass by 0.6 to 1.2 V, depending on the layer, so only the mean of many is a prediction. A state's shares are as the DFT code divides it among the atoms, and another division would give other shares.", "zero_of_the_shifts": "The blank only adds HfO₂ to HfO₂, which should shift nothing, yet its vacuum step lies 0.26 ± 0.05 V from that of the stack with no layer, for an unknown cause. So the zero of these shifts is unsure by about that much, and those from the blank were mostly more negative than the measured ones. This layer's mean shift is negative from the blank and positive from the stack with no layer, so the calculation doesn't show which way it moves a threshold.", "threshold_shift_of_all_cells_V": {"mean": -0.158, "standard_error": 0.061, "cells": 126, "mean_from_the_stack_with_no_layer": 0.104}, "r2SCAN": {"vacuum_step_hafnia_less_silica_eV": 0.021, "slab_gap_eV": 3.224, "highest_filled_state_shares": {"O": 0.94, "Si": 0.0, "Hf": 0.06, "Y": 0.0, "Nb": 0.0}, "lowest_empty_state_shares": {"O": 0.33, "Si": 0.0, "Hf": 0.04, "Y": 0.03, "Nb": 0.59}, "threshold_shift_V": -1.614, "largest_force_left_eV_per_angstrom": 0.072, "dopants": {"Nb": {"effective_coordination_number": 4.4, "oxygen_bond_angstrom": 1.905, "share_of_its_oxygens_on_Si": 0.12, "share_of_its_oxygens_on_Hf": 0.56}, "Y": {"effective_coordination_number": 5.25, "oxygen_bond_angstrom": 2.271, "share_of_its_oxygens_on_Si": 0.19, "share_of_its_oxygens_on_Hf": 0.62}}, "Si_O_Si_bridges": 46, "oxygens_on_one_Si": 4, "O_O_bonds": 0}, "structure_from_the_learned_potentials": {"cell_angstrom": [10.5, 10.5, 30.0], "elements": "O O O Si O O Si O O Si Si Si O O Si Si O Si O Si O Si Si Si O O Si O Si O O O Si Si O O Si O O Si O O Si O O O O O O O O O O Si O Si Si O O Si O O O O O O O O Si O O O O O O O Hf Hf Hf Hf Hf Hf O Hf O Hf O O O O Hf O Hf O O O Hf O O Hf O O O O O O Hf Hf O O O O Hf Hf O O O O O O O O O O Hf O O O O O Hf Hf Hf Hf O Hf O Hf O O O O O Hf Y O O Nb O O O O Y O O Nb Y O Y O O Nb O O O Nb O O", "tags": "100100001000001110111101111100100010100001000010111100110001100001110101211222212111111212221122221122111111212121212111212221212211222212121221111111111111111111111111", "positions_angstrom": [[0.745, 10.35, 13.568], [1.394, 6.51, 7.684], [8.62, 4.161, 5.426], [0.002, 6.756, 11.518], [8.257, 10.079, 8.966], [5.277, 7.773, 5.898], [3.845, 8.242, 6.466], [9.301, 0.424, 6.864], [5.113, 8.515, 10.301], [4.896, 7.31, 9.176], [1.675, 0.043, 9.052], [8.517, 4.153, 8.554], [9.757, 8.275, 7.598], [2.667, 0.768, 8.015], [8.344, 10.197, 10.565], [6.883, 2.374, 11.379], [5.67, 2.386, 12.448], [6.628, 7.547, 6.752], [4.468, 6.0, 10.024], [3.388, 0.857, 11.274], [4.168, 1.743, 10.185], [7.62, 8.656, 12.87], [4.367, 3.67, 6.469], [4.867, 8.706, 11.908], [9.836, 0.026, 11.154], [9.078, 6.044, 11.864], [7.907, 5.064, 11.387], [0.129, 8.234, 12.148], [2.022, 5.938, 6.301], [6.277, 7.185, 8.319], [7.961, 8.758, 11.252], [3.202, 4.806, 6.334], [3.911, 0.792, 7.004], [8.727, 9.536, 7.515], [6.404, 2.819, 9.877], [3.847, 7.892, 8.07], [10.236, 9.736, 12.507], [3.892, 2.138, 6.046], [4.679, 3.568, 8.058], [0.535, 7.675, 8.404], [0.061, 2.708, 6.595], [7.958, 3.497, 11.877], [7.195, 4.681, 6.097], [7.486, 8.92, 6.684], [1.434, 8.998, 8.648], [0.747, 5.16, 5.584], [4.868, 4.825, 18.841], [3.81, 9.864, 6.223], [0.215, 6.98, 9.905], [7.404, 0.861, 11.192], [6.084, 9.16, 12.872], [4.082, 4.5, 12.209], [7.202, 4.192, 7.634], [10.064, 4.243, 6.246], [6.433, 5.638, 11.737], [4.821, 5.813, 11.622], [5.148, 2.332, 8.987], [7.341, 6.294, 6.035], [0.371, 0.977, 8.851], [4.268, 3.055, 12.952], [2.091, 0.216, 10.587], [2.702, 7.331, 5.712], [9.688, 4.899, 7.697], [8.979, 2.593, 8.671], [5.714, 4.137, 5.619], [0.92, 5.902, 12.609], [4.069, 3.087, 14.516], [8.191, 5.025, 9.819], [9.943, 1.676, 7.719], [4.363, 7.207, 12.362], [5.21, 1.019, 8.0], [3.929, 10.043, 12.101], [10.008, 0.877, 24.574], [8.642, 9.477, 18.754], [8.508, 1.554, 18.94], [1.259, 3.27, 22.558], [3.011, 4.687, 23.039], [1.259, 2.025, 24.146], [8.264, 7.269, 24.149], [1.501, 8.473, 20.373], [6.511, 4.688, 23.038], [8.166, 2.848, 20.491], [3.696, 1.86, 19.733], [8.101, 2.501, 17.218], [1.101, 9.599, 18.82], [7.125, 9.586, 17.368], [0.946, 1.829, 18.707], [8.27, 8.519, 22.566], [5.994, 5.963, 15.446], [1.26, 5.798, 22.759], [10.012, 9.933, 23.052], [1.262, 8.519, 22.566], [10.118, 0.34, 19.398], [8.611, 6.62, 19.887], [10.015, 8.566, 24.528], [3.01, 8.568, 24.522], [8.26, 2.022, 24.144], [3.008, 3.32, 24.514], [1.42, 4.63, 15.566], [4.9, 3.351, 20.465], [10.009, 3.318, 24.519], [4.759, 0.549, 22.755], [10.022, 9.402, 20.922], [6.461, 8.121, 18.711], [4.128, 9.533, 18.591], [1.462, 4.292, 18.593], [2.848, 5.782, 19.076], [1.144, 3.085, 20.381], [4.762, 5.802, 22.751], [3.336, 7.228, 20.321], [6.508, 3.319, 24.51], [10.105, 1.735, 20.896], [3.008, 9.936, 23.048], [6.782, 5.907, 19.291], [3.015, 6.125, 24.567], [6.498, 9.756, 20.942], [8.262, 0.546, 22.76], [5.958, 0.859, 17.733], [3.056, 9.66, 20.992], [6.248, 7.119, 20.836], [3.01, 0.879, 24.57], [7.725, 7.324, 13.694], [1.258, 0.547, 22.761], [4.757, 3.275, 22.555], [6.51, 9.936, 23.047], [2.933, 4.341, 20.812], [6.512, 6.125, 24.566], [7.944, 4.059, 18.871], [8.266, 3.27, 22.558], [8.263, 5.798, 22.755], [1.243, 2.853, 16.94], [4.868, 8.625, 20.401], [4.758, 2.025, 24.14], [4.763, 7.272, 24.145], [10.011, 6.123, 24.571], [10.012, 4.685, 23.043], [3.32, 0.124, 16.594], [1.262, 7.27, 24.15], [6.552, 3.289, 16.405], [6.513, 8.567, 24.519], [1.043, 6.763, 19.327], [4.761, 8.524, 22.563], [6.508, 0.879, 24.568], [8.006, 8.444, 20.425], [2.617, 0.493, 14.568], [6.363, 2.055, 20.49], [5.529, 8.818, 16.218], [7.697, 6.557, 15.562], [9.814, 3.486, 16.988], [2.924, 8.798, 15.053], [8.829, 9.673, 13.464], [6.585, 4.543, 20.928], [4.765, 4.244, 16.28], [0.953, 1.207, 15.82], [8.427, 0.589, 16.423], [4.15, 0.99, 18.106], [9.878, 5.375, 18.603], [3.413, 6.831, 17.377], [9.959, 9.826, 15.525], [8.197, 8.446, 16.065], [0.364, 7.482, 15.255], [3.786, 8.616, 16.666], [3.101, 1.903, 12.51], [10.09, 4.306, 20.669], [9.138, 5.37, 14.85], [0.431, 5.836, 14.536], [7.969, 6.095, 17.376], [3.377, 2.616, 17.171]]}, "structure_after_r2SCAN": {"cell_angstrom": [10.5, 10.5, 30.0], "elements": "O O O Si O O Si O O Si Si Si O O Si Si O Si O Si O Si Si Si O O Si O Si O O O Si Si O O Si O O Si O O Si O O O O O O O O O O Si O Si Si O O Si O O O O O O O O Si O O O O O O O Hf Hf Hf Hf Hf Hf O Hf O Hf O O O O Hf O Hf O O O Hf O O Hf O O O O O O Hf Hf O O O O Hf Hf O O O O O O O O O O Hf O O O O O Hf Hf Hf Hf O Hf O Hf O O O O O Hf Y O O Nb O O O O Y O O Nb Y O Y O O Nb O O O Nb O O", "tags": "100100001000001110111101111100100010100001000010111100110001100001110101211222212111111212221122221122111111212121212111212221212211222212121221111111111111111111111111", "positions_angstrom": [[0.864, 10.393, 13.507], [1.394, 6.51, 7.684], [8.62, 4.161, 5.426], [0.066, 6.778, 11.514], [8.257, 10.079, 8.966], [5.277, 7.773, 5.898], [3.845, 8.242, 6.466], [9.301, 0.424, 6.864], [5.13, 8.524, 10.285], [4.896, 7.31, 9.176], [1.675, 0.043, 9.052], [8.517, 4.153, 8.554], [9.757, 8.275, 7.598], [2.667, 0.768, 8.015], [8.401, 10.215, 10.558], [6.93, 2.386, 11.354], [5.709, 2.388, 12.406], [6.628, 7.547, 6.752], [4.485, 6.006, 10.028], [3.411, 0.884, 11.262], [4.148, 1.79, 10.163], [7.709, 8.722, 12.851], [4.367, 3.67, 6.469], [4.929, 8.734, 11.9], [9.904, 0.042, 11.109], [9.165, 6.018, 11.842], [7.957, 5.085, 11.381], [0.154, 8.265, 12.124], [2.022, 5.938, 6.301], [6.277, 7.185, 8.319], [8.018, 8.778, 11.228], [3.202, 4.806, 6.334], [3.911, 0.792, 7.004], [8.727, 9.536, 7.515], [6.426, 2.801, 9.85], [3.847, 7.892, 8.07], [10.318, 9.783, 12.483], [3.892, 2.138, 6.046], [4.679, 3.568, 8.058], [0.535, 7.675, 8.404], [0.061, 2.708, 6.595], [7.997, 3.512, 11.845], [7.195, 4.681, 6.097], [7.486, 8.92, 6.684], [1.434, 8.998, 8.648], [0.747, 5.16, 5.584], [5.157, 4.917, 18.706], [3.81, 9.864, 6.223], [0.236, 6.991, 9.891], [7.47, 0.882, 11.184], [6.159, 9.199, 12.842], [4.145, 4.525, 12.197], [7.202, 4.192, 7.634], [10.064, 4.243, 6.246], [6.488, 5.675, 11.724], [4.876, 5.843, 11.622], [5.148, 2.332, 8.987], [7.341, 6.294, 6.035], [0.371, 0.977, 8.851], [4.331, 3.082, 12.936], [2.119, 0.225, 10.579], [2.702, 7.331, 5.712], [9.688, 4.899, 7.697], [8.979, 2.593, 8.671], [5.714, 4.137, 5.619], [1.056, 5.97, 12.548], [4.191, 3.105, 14.5], [8.195, 5.044, 9.801], [9.943, 1.676, 7.719], [4.431, 7.237, 12.363], [5.21, 1.019, 8.0], [4.003, 10.086, 12.065], [10.308, 1.005, 24.461], [8.909, 9.607, 18.644], [8.792, 1.678, 18.836], [1.559, 3.398, 22.445], [3.311, 4.816, 22.926], [1.559, 2.153, 24.033], [8.565, 7.398, 24.036], [1.797, 8.599, 20.264], [6.811, 4.817, 22.925], [8.46, 2.967, 20.388], [3.948, 1.974, 19.663], [8.353, 2.651, 17.131], [1.369, 9.704, 18.701], [7.35, 9.733, 17.305], [1.239, 1.936, 18.606], [8.57, 8.647, 22.453], [6.214, 6.096, 15.453], [1.56, 5.926, 22.646], [10.312, 10.062, 22.939], [1.562, 8.648, 22.452], [10.394, 0.456, 19.29], [8.897, 6.732, 19.785], [10.315, 8.694, 24.415], [3.31, 8.696, 24.409], [8.56, 2.151, 24.031], [3.308, 3.448, 24.401], [1.666, 4.768, 15.508], [5.196, 3.467, 20.363], [10.309, 3.447, 24.406], [5.06, 0.678, 22.642], [10.319, 9.522, 20.806], [6.734, 8.226, 18.604], [4.402, 9.62, 18.482], [1.754, 4.403, 18.486], [3.135, 5.904, 18.984], [1.442, 3.197, 20.28], [5.062, 5.93, 22.638], [3.634, 7.344, 20.217], [6.808, 3.447, 24.397], [10.403, 1.85, 20.79], [3.308, 10.064, 22.935], [7.062, 6.028, 19.189], [3.315, 6.253, 24.454], [6.794, 9.872, 20.821], [8.562, 0.674, 22.646], [6.172, 1.014, 17.653], [3.349, 9.788, 20.868], [6.556, 7.241, 20.737], [3.31, 1.008, 24.457], [7.866, 7.381, 13.638], [1.558, 0.676, 22.648], [5.058, 3.404, 22.442], [6.81, 10.065, 22.934], [3.228, 4.472, 20.7], [6.812, 6.254, 24.453], [8.216, 4.169, 18.754], [8.566, 3.398, 22.444], [8.563, 5.927, 22.642], [1.505, 2.964, 16.854], [5.162, 8.737, 20.302], [5.059, 2.153, 24.027], [5.063, 7.4, 24.032], [10.311, 6.252, 24.458], [10.312, 4.813, 22.93], [3.51, 0.204, 16.536], [1.562, 7.399, 24.037], [6.824, 3.428, 16.25], [6.813, 8.696, 24.406], [1.34, 6.881, 19.225], [5.061, 8.652, 22.45], [6.808, 1.007, 24.455], [8.303, 8.555, 20.329], [2.783, 0.552, 14.526], [6.654, 2.179, 20.388], [5.788, 8.973, 16.108], [7.92, 6.674, 15.527], [10.086, 3.59, 16.905], [3.202, 8.896, 14.937], [8.906, 9.76, 13.42], [6.869, 4.666, 20.811], [5.013, 4.342, 16.23], [1.159, 1.304, 15.754], [8.645, 0.722, 16.344], [4.366, 1.09, 18.042], [10.172, 5.499, 18.515], [3.7, 6.942, 17.28], [10.152, 9.932, 15.497], [8.414, 8.562, 16.008], [0.588, 7.616, 15.223], [4.053, 8.724, 16.566], [3.147, 1.947, 12.488], [10.382, 4.417, 20.545], [9.371, 5.492, 14.814], [0.652, 5.966, 14.509], [8.254, 6.214, 17.311], [3.638, 2.701, 17.1]]}, "run_times": ["melt and quench of 2 cells with the learned potential PET-MAD, 64 runs (168 atoms): 2,430 to 6,181 s each on 4 vCPUs (AMD EPYC, Intel Xeon).", "r²SCAN relaxation, 128 runs (168 atoms): 105 to 1,023 s each on 16 vCPUs (AMD EPYC, Intel Xeon).", "HSE06 single point, 4 runs (168 atoms): 433 to 1,474 s each on 16 vCPUs (AMD EPYC, Intel Xeon)."]}